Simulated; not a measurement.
{"formula": "BaCa2AgF8", "space_group": "P-1", "property": "a calculation that gave no result", "of": {"calculation": "magnetocrystalline anisotropy", "settings": {"functional": "r2SCAN", "self-consistent": false}}, "method": {"name": "magnetocrystalline anisotropy, for the crystal as relaxed in r²SCAN", "program": "dft"}, "notes": ["The remaining notes are on the crystal's structure and ground state.", "r²SCAN can choose the wrong magnetic order, or give one to a crystal that really has none."], "caution": "The crystal's structure or ground state is in some doubt; see the notes after the results.", "structure": {"cell": {"a": 4.028, "b": 5.762, "c": 7.907, "alpha": 86.18, "beta": 89.67, "gamma": 86.34}, "sites": [["Ag", "1a", 0, 0, 0], ["Ba", "1b", 0, 0, 0.5], ["Ca", "2i", 0.496, 0.4886, 0.7598], ["F", "2i", 0.0223, 0.3209, 0.2523], ["F", "2i", 0.0454, 0.2173, 0.7811], ["F", "2i", 0.4326, 0.7518, 0.9845], ["F", "2i", 0.5096, 0.7209, 0.4843]], "relaxed_in": "r²SCAN", "starting_structure": "a calculated one from the Alexandria database"}, "ground_state": {"method": "r²SCAN", "program": "dft", "energy_above_hull_meV_per_atom": 68, "magnetic_order": "ferromagnetic", "kind_of_order_is_decided_in_this_method": false}, "notes_on_the_results": {"notes": ["The anisotropy is not settled, since second variation couldn't be solved, and self-consistent runs alone aren't made for an order of so low a symmetry. The finest k-mesh has 64 points, with a smearing of 0.05 eV.", "The remaining notes are on the crystal's structure and ground state.", "The magnetic order is undecided, since the lowest states are too close to rank with confidence.", "The gap depends on the order: in r²SCAN and on the same k-points, another state, with opposed spins and no net moment, has a gap that is 0.08 eV wider.", "Without a U, the gap in r²SCAN of a compound with moments on an open d shell can be several times too narrow."]}, "run_times": {"this_calculation": ["r²SCAN single point with force-theorem magnetic anisotropy, stopped by an error (12 atoms, 64 k-points, spin-polarised): 44 s on 16 vCPUs (Intel Xeon).", "r²SCAN single point (12 atoms, 64 k-points, spin-polarised): 39 s on 4 vCPUs (AMD EPYC).", "pymatgen, Ewald sums of magnetic dipoles: 1 s on 4 vCPUs (AMD EPYC).", "Together these used 14 vCPU-minutes."]}}